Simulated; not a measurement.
{"formula": "Ag2Zn2TeO6", "space_group": "C2/m", "property": "band gap under pressure", "method": {"name": "r²SCAN, from cells of slightly less and more volume with the shape and atoms relaxed, at 0 K", "program": "dft", "known_error": "In our tests of r²SCAN on nine mostly stiff crystals without moments, the gap's dE/d ln V was on average 1.0 eV from the measured one and its dE/dP 7 meV per GPa, though a soft crystal's error per GPa can be many times that."}, "notes": ["The slopes leave out spin–orbit coupling, which can change them.", "The remaining notes are on the crystal's structure and ground state.", "r²SCAN puts Cu's and Ag's filled d levels too high, so such a compound's gap is typically 0.8 to 1.5 eV too narrow, and can close."], "values": {"gap_slope_with_pressure_meV_per_GPa": 32.0, "gap_slope_with_log_volume_eV": -2.07, "least_direct_gap_slope_with_log_volume_eV": -1.36, "hydrostatic_bulk_modulus_GPa": 64.7}, "structure": {"cell": {"a": 5.334, "b": 9.18, "c": 6.292, "beta": 96.48}, "sites": [["Ag", "4g", 0, 0.1637, 0], ["Zn", "4h", 0, 0.3376, 0.5], ["Te", "2c", 0, 0, 0.5], ["O", "4i", 0.3253, 0, 0.661], ["O", "8j", 0.1267, 0.1571, 0.3302]], "relaxed_in": "r²SCAN", "starting_structure": "a calculated one from the Alexandria database"}, "ground_state": {"method": "r²SCAN", "program": "dft", "energy_above_hull_meV_per_atom": 30, "band_gap_eV": 1.11, "band_gap_with_spin_orbit_eV": 1.1, "magnetic_order": "none"}, "notes_on_the_results": {"notes": ["With 2% less and more volume (steps of 0.02 in ln V), and the shape and atoms relaxed, the pressure changes by +1.20 and −1.39 GPa, which is a bulk modulus of 64.7 GPa. Each 1% of volume changes a by 0.27%, b by 0.22% and c by 0.74%, and the angles too.", "The r²SCAN gap changes by +38 meV when squeezed and by −45 meV when stretched, so dE/d ln V is −2.07 eV and dE/dP is 32.0 meV per GPa.", "The least direct gap changes by +30 meV when squeezed and by −25 meV when stretched, so its dE/d ln V is −1.36 eV and its dE/dP is 21.0 meV per GPa."]}, "run_times": {"this_property": ["r²SCAN relaxation in a fixed cell, 9 runs (11 atoms, 240 k-points): from 8 s (1 step) to 16 s (4 steps) on 16 vCPUs (AMD EPYC), summing to 2.0 min.", "r²SCAN single point with band energies, 3 runs (11 atoms, bands at 46 k-points): from 10 s (60 k-points) to 11 s (63 k-points) on 4 vCPUs (AMD EPYC), summing to 32 s.", "Together these used 35 vCPU-minutes."]}}